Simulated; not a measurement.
{"material": "amorphous Fe₆₂B₂₄Co₇Hf₇", "nominal_atomic_percent": {"B": 24.0, "Co": 7.0, "Fe": 62.0, "Hf": 7.0}, "how_its_cells_were_made": "The learned potential PET-OMat-S 1.0 cooled 4 melts of about 100 atoms (starting temperature 2400 to 2600 K) at 67 to 73 K/ps, with its pressure corrected to DFT's, to 45% of their starting temperature, and then to 300 K in a few ps. VASP, in r²SCAN at one k-point, with collinear spin from a ferromagnetic start, then relaxed each glass's atoms and volume at 0 K. So fast a quench leaves more disorder than a real glass has, and the composition may really crystallise or unmix.", "cell": "Number 4 of 4. One cell's values scatter about the glass's.", "atoms_in_the_cell": {"B": 25, "Co": 7, "Fe": 64, "Hf": 7}, "structure": {"method": "A learned potential's quench, relaxed in r²SCAN by VASP.", "cubic_cell_side_angstrom": 10.34, "positions_angstrom": {"B": [[5.1, 1.46, 7.61], [6.73, 9.52, 0.8], [6.5, 4.52, 7.41], [7.9, 8.05, 5.88], [0.38, 0.2, 7.55], [5.27, 2.93, 4.89], [4.51, 8.37, 2.94], [3.49, 6.56, 9.73], [6.24, 6.28, 8.15], [3.82, 1.09, 2.91], [3.74, 8.91, 7.38], [0.58, 7.08, 4.04], [7.68, 6.48, 0.77], [8.51, 1.51, 1.4], [9.73, 4.35, 3.11], [3.44, 3.77, 0.04], [7.79, 1.37, 4.42], [2.68, 2.43, 6.7], [1.34, 1.33, 1.22], [9.44, 0.73, 8.55], [3.27, 5.35, 3.3], [8.04, 4.68, 3.48], [5.17, 1.98, 2.19], [2.99, 9.7, 5.89], [10.14, 9.8, 5.86]], "Co": [[6.51, 1.51, 0.68], [3.54, 1.86, 4.94], [3.67, 9.81, 4.03], [2.01, 6.15, 5.31], [4.84, 3.37, 6.8], [0.34, 7.07, 8.36], [8.21, 0.1, 10.16]], "Fe": [[6.8, 2.17, 6.26], [2.67, 7.33, 3.05], [9.5, 5.55, 4.88], [1.36, 9.05, 4.46], [4.77, 7.54, 8.59], [4.39, 7.87, 0.81], [5.21, 10.11, 2.02], [2.03, 5.01, 9.26], [5.34, 3.66, 0.8], [5.8, 6.12, 0.04], [7.04, 2.65, 2.9], [1.49, 8.89, 7.13], [1.71, 1.0, 3.41], [7.15, 0.48, 7.99], [9.59, 6.49, 10.3], [6.1, 8.81, 4.37], [1.42, 0.83, 5.83], [3.56, 5.47, 1.23], [3.52, 2.52, 8.76], [5.03, 5.92, 6.4], [5.08, 10.27, 6.24], [2.69, 4.39, 7.1], [6.66, 4.47, 5.16], [8.9, 9.1, 7.49], [8.56, 8.41, 1.16], [7.99, 6.28, 6.95], [8.38, 2.52, 8.7], [4.97, 3.99, 3.12], [7.61, 0.11, 2.59], [1.97, 0.68, 9.6], [1.58, 2.97, 0.01], [10.08, 0.0, 1.93], [7.28, 6.6, 4.5], [7.2, 8.0, 9.47], [4.91, 6.47, 3.8], [3.77, 1.62, 0.71], [0.83, 2.48, 7.9], [8.75, 3.12, 4.55], [2.71, 6.71, 7.62], [9.26, 1.43, 6.49], [0.46, 7.86, 2.07], [8.71, 3.91, 6.79], [7.71, 5.17, 9.05], [6.27, 8.29, 7.02], [4.56, 4.93, 8.79], [6.47, 7.82, 2.12], [0.47, 5.25, 7.02], [1.72, 6.91, 0.42], [1.22, 5.38, 3.18], [10.13, 7.53, 6.04], [10.27, 2.51, 2.35], [3.04, 0.57, 7.54], [9.77, 0.82, 4.19], [0.47, 4.76, 1.14], [9.97, 4.34, 9.11], [6.06, 2.76, 8.92], [5.72, 1.04, 4.16], [3.91, 7.86, 5.56], [2.69, 8.59, 9.25], [6.56, 5.42, 2.33], [9.98, 1.76, 10.32], [3.64, 4.3, 4.99], [7.68, 10.11, 5.6], [8.99, 6.24, 2.42]], "Hf": [[2.63, 3.19, 2.42], [0.11, 9.16, 9.81], [0.89, 3.33, 5.08], [8.99, 8.57, 3.83], [4.92, 10.16, 9.43], [2.57, 9.57, 1.57], [8.25, 3.91, 0.91]]}}, "density": {"method": "The volume that VASP's r²SCAN gave after the learned potential's quench.", "known_error": "Against 31 measured amorphous metals it was 3% high on average, and its root-mean-square error in a change was 9%.", "g_per_cm3": 8.27}}